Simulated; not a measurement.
{"material": "amorphous SiO₂/largely crystalline HfO₂ with an oxide layer of 75% Sc and 25% Al", "family": "dipole layers between amorphous silica and largely crystalline hafnia", "design": {"dopant": "Sc", "codopant": "Al", "share": 25}, "added_cations_1e14_per_cm2": {"Al": 1.81, "Sc": 5.44}, "method": "Learned potentials made this structure. NEP89 quenched the two films, and PET-MAD relaxed them, and then, with every mass set to 25 u, melted the middle of the stack at 5000 K, held it at 3200 K for 4.5 ps, cooled it to 1400 K in 9 ps and then to 100 K, and relaxed it. r²SCAN at 500 eV (PAW, Γ point, dipole correction) then relaxed it for up to 12 steps, towards 0.12 eV/Å. Atoms tagged 0 stayed where the potentials put them, and those tagged 2 moved as one body. The undoped stacks' and crystalline oxides' values were calculated beforehand in the DFT code, with the same PAW files. A threshold shift is the vacuum step of a blank, which is the same stack with a layer of HfO₂, less this stack's.", "check_against_measurements": "This method missed its check: for six elements, differences between mean shifts were 0.32 V off, where 0.25 was allowed and predicting no change gives 0.44. That supports a large change's direction, and not its size. The other quantities are unchecked. Measured with Al alone, in other stacks: +40 mV for each 10¹⁴/cm² (Suarez-Segovia et al., IEEE Electron Device Letters), and +0.12 V for 0.56 nm of its oxide (Zheng et al., IEEE Transactions on Electron Devices, 2022). Measured with Sc alone, in other stacks: −0.05 V for a whole film of its oxide, with fixed charge taken out (Adachi et al., ECS Transactions 11(4), 157, 2007).", "limits": "There is no silicon channel, gate metal or fixed charge, and the layer was put at the interface by hand. The potentials have no explicit long-range electrostatics. PET-MAD's energies favour large dipoles more than r²SCAN's do, so it probably exaggerates differences between layers. The slab's free faces can set its gap. The melt's height is fixed by an assumed volume for each oxide, which the added thickness mostly repeats.", "note": "This is one small glass. Its step scatters from glass to glass by 0.6 to 1.2 V, depending on the layer, so only the mean of many is a prediction. A state's shares are as the DFT code divides it among the atoms, and another division would give other shares.", "zero_of_the_shifts": "The blank only adds HfO₂ to HfO₂, which should shift nothing, yet its vacuum step lies 0.26 ± 0.05 V from that of the stack with no layer, for an unknown cause. So the zero of these shifts is unsure by about that much, and those from the blank were mostly more negative than the measured ones. This layer's mean shift is negative from the blank and positive from the stack with no layer, so the calculation doesn't show which way it moves a threshold.", "threshold_shift_of_all_cells_V": {"mean": -0.063, "standard_error": 0.067, "cells": 127, "mean_from_the_stack_with_no_layer": 0.198}, "r2SCAN": {"vacuum_step_hafnia_less_silica_eV": -1.377, "slab_gap_eV": 4.041, "highest_filled_state_shares": {"O": 0.95, "Si": 0.01, "Hf": 0.03, "Sc": 0.02, "Al": 0.0}, "lowest_empty_state_shares": {"O": 0.45, "Si": 0.0, "Hf": 0.51, "Sc": 0.04, "Al": 0.0}, "threshold_shift_V": -0.413, "largest_force_left_eV_per_angstrom": 0.11, "dopants": {"Al": {"effective_coordination_number": 4.54, "oxygen_bond_angstrom": 1.816, "share_of_its_oxygens_on_Si": 0.22, "share_of_its_oxygens_on_Hf": 0.78}, "Sc": {"effective_coordination_number": 4.55, "oxygen_bond_angstrom": 2.046, "share_of_its_oxygens_on_Si": 0.21, "share_of_its_oxygens_on_Hf": 0.83}}, "Si_O_Si_bridges": 44, "oxygens_on_one_Si": 8, "O_O_bonds": 0}, "structure_from_the_learned_potentials": {"cell_angstrom": [10.5, 10.5, 29.0], "elements": "O O Si O Si O Si O O O O Si O Si O O Si O O O O O O Si O O O O Si O O O Si Si Si O O Si O O Si O Si O O Si Si O O Si O Si Si O Si Si O O O O O O O O O O O Si O O Si Si Hf O O Hf O Hf Hf O O O O O O Hf O Hf O O O O O Hf Hf O Hf Hf O O Hf Hf O O Hf Hf Hf O O Hf O Hf O O O O O O Hf Hf O O O Hf O Hf O O O O O O O O O O O O Hf O O O Hf Hf O Sc O O O Sc O Al O Sc O O O Sc Sc O O Sc O Al", "tags": "11100011000100101010111111001111011110100100110001010000101110011011010122222211221222221121222212211121121121211122221212121121112111112112112111111111111111111111", "positions_angstrom": [[6.35, 2.805, 10.736], [2.597, 5.306, 10.114], [1.76, 7.931, 11.358], [10.055, 2.446, 9.188], [4.059, 4.326, 6.238], [10.076, 6.903, 8.03], [2.055, 5.032, 11.629], [7.556, 1.373, 12.636], [9.13, 8.247, 6.152], [6.52, 6.773, 7.993], [8.006, 0.011, 6.084], [4.644, 9.183, 10.987], [5.602, 4.932, 6.172], [1.937, 6.441, 5.93], [1.041, 7.686, 9.959], [5.473, 0.71, 6.821], [6.721, 4.65, 14.54], [7.048, 4.171, 8.225], [6.881, 6.296, 14.557], [9.766, 10.467, 7.936], [8.875, 0.507, 10.448], [5.579, 8.244, 10.072], [4.269, 0.134, 10.283], [3.153, 1.211, 9.729], [5.047, 4.817, 9.75], [1.08, 9.189, 12.176], [3.003, 5.303, 5.392], [2.064, 6.485, 7.556], [8.945, 1.407, 11.804], [6.53, 3.883, 13.106], [0.954, 3.852, 11.338], [5.187, 4.442, 15.174], [3.913, 1.186, 6.665], [8.61, 6.213, 10.672], [6.513, 4.188, 9.834], [8.915, 7.226, 17.401], [1.485, 6.531, 12.189], [9.46, 9.825, 6.446], [7.305, 5.262, 10.729], [7.665, 1.368, 8.278], [1.809, 9.397, 6.188], [8.152, 7.551, 9.837], [6.841, 5.403, 7.17], [6.835, 9.361, 8.197], [5.254, 9.314, 12.463], [10.111, 3.626, 10.41], [6.793, 7.977, 9.052], [0.389, 10.054, 5.663], [3.007, 0.001, 5.955], [3.718, 1.233, 13.875], [3.948, 2.685, 5.946], [3.603, 4.303, 9.327], [1.074, 7.456, 8.391], [0.328, 6.162, 5.626], [9.141, 1.09, 8.953], [9.542, 6.713, 6.504], [2.451, 1.005, 12.879], [3.537, 4.511, 7.719], [3.386, 2.81, 9.995], [5.01, 1.681, 12.966], [9.682, 5.133, 9.979], [3.166, 1.264, 8.11], [1.465, 8.93, 7.751], [9.073, 2.991, 11.472], [3.292, 8.286, 11.159], [2.218, 7.992, 5.426], [10.345, 0.929, 12.494], [6.334, 2.452, 12.36], [8.254, 5.712, 6.39], [1.74, 0.711, 10.448], [6.946, 0.243, 7.327], [1.278, 0.349, 11.988], [9.88, 8.792, 23.17], [2.877, 2.295, 21.601], [8.126, 4.699, 23.597], [8.129, 0.885, 22.082], [9.875, 2.297, 21.598], [4.628, 0.885, 22.085], [2.463, 6.852, 16.131], [8.292, 1.153, 20.018], [2.877, 7.543, 21.585], [1.129, 9.937, 23.602], [8.786, 8.88, 19.486], [8.132, 9.941, 23.603], [9.879, 5.015, 21.782], [6.379, 8.794, 23.174], [6.377, 10.27, 21.793], [1.13, 6.13, 22.065], [7.976, 3.928, 15.265], [7.627, 3.598, 19.426], [4.625, 9.94, 23.608], [8.858, 8.41, 15.209], [9.884, 7.543, 21.582], [2.879, 3.548, 23.183], [6.378, 3.551, 23.178], [8.126, 2.255, 23.554], [1.408, 4.781, 18.272], [9.877, 3.549, 23.18], [9.88, 10.269, 21.786], [3.85, 6.919, 14.528], [4.894, 9.921, 17.623], [7.202, 7.463, 16.214], [4.63, 2.253, 23.558], [1.156, 3.443, 19.697], [6.715, 8.511, 19.707], [1.129, 0.884, 22.08], [9.546, 3.065, 19.636], [1.248, 6.472, 19.863], [1.128, 7.494, 23.541], [9.748, 7.008, 19.292], [1.129, 4.693, 23.598], [1.883, 10.09, 16.322], [5.508, 1.417, 17.263], [3.116, 5.929, 17.898], [6.379, 5.016, 21.777], [8.131, 7.501, 23.536], [6.374, 2.296, 21.598], [2.88, 5.013, 21.784], [9.886, 0.084, 19.044], [8.129, 6.134, 22.063], [0.298, 3.952, 16.734], [4.63, 4.697, 23.599], [7.929, 6.456, 19.971], [2.878, 8.792, 23.173], [9.78, 1.824, 18.142], [6.311, 1.912, 19.234], [1.124, 2.25, 23.555], [4.524, 8.938, 19.484], [0.766, 6.751, 17.35], [5.269, 3.625, 18.563], [6.38, 7.546, 21.584], [7.174, 5.496, 17.127], [6.24, 7.668, 18.042], [2.673, 3.138, 17.576], [1.062, 0.674, 19.947], [1.056, 1.096, 15.537], [4.632, 7.5, 23.536], [4.555, 1.279, 19.973], [3.291, 7.365, 19.364], [2.878, 10.268, 21.789], [9.768, 4.993, 18.706], [4.738, 6.225, 19.973], [4.629, 6.132, 22.063], [9.119, 5.011, 16.503], [9.105, 6.731, 12.105], [1.662, 2.928, 15.749], [6.557, 10.295, 18.774], [3.303, 8.43, 17.135], [1.164, 8.307, 15.291], [6.432, 5.224, 18.946], [2.431, 4.937, 15.393], [10.203, 8.015, 16.415], [3.672, 10.317, 14.782], [4.592, 3.106, 16.762], [3.021, 0.404, 17.762], [5.87, 9.002, 15.888], [0.21, 9.479, 17.474], [4.791, 8.694, 14.232], [2.66, 1.878, 19.35], [3.181, 4.612, 12.691], [3.507, 2.396, 14.976], [9.895, 7.435, 13.71], [9.946, 6.081, 15.074], [3.766, 5.112, 14.251]]}, "structure_after_r2SCAN": {"cell_angstrom": [10.5, 10.5, 29.0], "elements": "O O Si O Si O Si O O O O Si O Si O O Si O O O O O O Si O O O O Si O O O Si Si Si O O Si O O Si O Si O O Si Si O O Si O Si Si O Si Si O O O O O O O O O O O Si O O Si Si Hf O O Hf O Hf Hf O O O O O O Hf O Hf O O O O O Hf Hf O Hf Hf O O Hf Hf O O Hf Hf Hf O O Hf O Hf O O O O O O Hf Hf O O O Hf O Hf O O O O O O O O O O O O Hf O O O Hf Hf O Sc O O O Sc O Al O Sc O O O Sc Sc O O Sc O Al", "tags": "11100011000100101010111111001111011110100100110001010000101110011011010122222211221222221121222212211121121121211122221212121121112111112112112111111111111111111111", "positions_angstrom": [[6.402, 2.727, 10.625], [2.575, 5.29, 10.065], [1.794, 7.895, 11.356], [10.055, 2.446, 9.188], [4.059, 4.326, 6.238], [10.076, 6.903, 8.03], [2.074, 4.991, 11.584], [7.577, 1.314, 12.596], [9.13, 8.247, 6.152], [6.52, 6.773, 7.993], [8.006, 0.011, 6.084], [4.671, 9.18, 10.952], [5.602, 4.932, 6.172], [1.937, 6.441, 5.93], [1.087, 7.657, 9.957], [5.473, 0.71, 6.821], [6.795, 4.535, 14.388], [7.048, 4.171, 8.225], [6.936, 6.176, 14.354], [9.766, 10.467, 7.936], [8.897, 0.488, 10.435], [5.531, 8.203, 10.012], [4.251, 0.11, 10.248], [3.129, 1.188, 9.72], [5.037, 4.767, 9.776], [1.041, 9.134, 12.138], [3.003, 5.303, 5.392], [2.064, 6.485, 7.556], [8.972, 1.383, 11.793], [6.502, 3.797, 12.957], [0.933, 3.854, 11.331], [5.279, 4.312, 15.055], [3.913, 1.186, 6.665], [8.608, 6.185, 10.628], [6.515, 4.163, 9.816], [9.019, 7.004, 17.194], [1.537, 6.49, 12.179], [9.46, 9.825, 6.446], [7.295, 5.246, 10.712], [7.665, 1.368, 8.278], [1.809, 9.397, 6.188], [8.145, 7.548, 9.833], [6.841, 5.403, 7.17], [6.835, 9.361, 8.197], [5.384, 9.326, 12.375], [10.1, 3.616, 10.398], [6.793, 7.977, 9.052], [0.389, 10.054, 5.663], [3.007, 0.001, 5.955], [3.792, 1.071, 13.717], [3.948, 2.685, 5.946], [3.598, 4.272, 9.322], [1.074, 7.456, 8.391], [0.328, 6.162, 5.626], [9.141, 1.09, 8.953], [9.542, 6.713, 6.504], [2.493, 0.893, 12.762], [3.537, 4.511, 7.719], [3.347, 2.787, 9.997], [5.029, 1.564, 12.776], [9.659, 5.099, 9.92], [3.166, 1.264, 8.11], [1.465, 8.93, 7.751], [9.085, 2.969, 11.474], [3.32, 8.3, 11.241], [2.218, 7.992, 5.426], [10.372, 0.903, 12.47], [6.352, 2.356, 12.237], [8.254, 5.712, 6.39], [1.705, 0.652, 10.382], [6.946, 0.243, 7.327], [1.267, 0.285, 11.924], [10.013, 8.538, 22.916], [3.01, 2.041, 21.347], [8.258, 4.445, 23.343], [8.262, 0.631, 21.828], [10.008, 2.043, 21.344], [4.76, 0.631, 21.831], [2.562, 6.678, 15.945], [8.421, 0.936, 19.774], [3.01, 7.288, 21.331], [1.261, 9.683, 23.348], [8.908, 8.657, 19.26], [8.264, 9.687, 23.349], [10.012, 4.761, 21.528], [6.512, 8.54, 22.92], [6.51, 10.015, 21.538], [1.263, 5.876, 21.811], [8.088, 3.793, 15.012], [7.756, 3.376, 19.141], [4.758, 9.686, 23.353], [8.966, 8.288, 15.059], [10.016, 7.289, 21.328], [3.012, 3.294, 22.929], [6.511, 3.297, 22.924], [8.259, 2.001, 23.3], [1.532, 4.564, 18.053], [10.01, 3.295, 22.926], [10.013, 10.015, 21.532], [3.948, 6.755, 14.351], [5.0, 9.737, 17.422], [7.321, 7.314, 16.002], [4.763, 1.999, 23.304], [1.276, 3.216, 19.472], [6.843, 8.299, 19.478], [1.261, 0.63, 21.826], [9.674, 2.845, 19.397], [1.382, 6.222, 19.642], [1.261, 7.24, 23.286], [9.882, 6.784, 19.069], [1.262, 4.439, 23.344], [1.988, 9.903, 16.102], [5.628, 1.219, 17.033], [3.235, 5.734, 17.674], [6.511, 4.762, 21.523], [8.264, 7.246, 23.282], [6.506, 2.042, 21.344], [3.013, 4.759, 21.53], [10.006, -0.134, 18.812], [8.262, 5.88, 21.809], [0.4, 3.771, 16.501], [4.763, 4.443, 23.345], [8.057, 6.218, 19.724], [3.011, 8.537, 22.919], [9.928, 1.605, 17.911], [6.442, 1.688, 18.986], [1.257, 1.996, 23.301], [4.652, 8.718, 19.271], [0.879, 6.584, 17.172], [5.378, 3.409, 18.36], [6.513, 7.292, 21.33], [7.269, 5.31, 16.877], [6.355, 7.454, 17.829], [2.771, 2.94, 17.357], [1.2, 0.422, 19.701], [1.158, 0.91, 15.334], [4.765, 7.246, 23.282], [4.686, 1.025, 19.712], [3.427, 7.148, 19.149], [3.011, 10.014, 21.535], [9.894, 4.775, 18.482], [4.868, 5.995, 19.731], [4.762, 5.878, 21.809], [9.23, 4.84, 16.292], [9.171, 6.686, 12.028], [1.748, 2.749, 15.528], [6.698, 10.077, 18.526], [3.423, 8.263, 16.895], [1.252, 8.118, 15.08], [6.549, 5.014, 18.701], [2.521, 4.762, 15.216], [10.311, 7.815, 16.238], [3.746, 10.148, 14.597], [4.693, 2.908, 16.569], [3.127, 0.226, 17.533], [5.974, 8.839, 15.7], [0.332, 9.271, 17.271], [4.888, 8.527, 14.068], [2.785, 1.656, 19.108], [3.241, 4.507, 12.557], [3.614, 2.237, 14.811], [10.053, 7.37, 13.582], [10.041, 5.964, 14.905], [3.872, 4.96, 14.105]]}, "run_times": ["melt and quench of 2 cells with the learned potential PET-MAD, 64 runs (164 atoms): 2,057 to 5,938 s each on 4 vCPUs (AMD EPYC, Intel Xeon).", "r²SCAN relaxation, 128 runs (164 atoms): 103 to 852 s each on 16 vCPUs (AMD EPYC, Intel Xeon).", "HSE06 single point, 4 runs (164 atoms): 403 to 654 s each on 16 vCPUs (AMD EPYC)."]}